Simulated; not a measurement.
{"formula": "MnSe", "space_group": "P4/nmm", "property": "orbital make-up of the electronic states", "method": {"name": "r²SCAN+rVV10, with Löwdin's projections of the states", "program": "our DFT code", "known_error": "In our tests on 61 crystals, our DFT code and VASP agreed within 0.05 eV on a centre and 1 point on a share nine times in ten, but another choice of orbitals often changes a share by 10 to 60% of itself, and typically moves a centre by 0.1 eV, or by 0.3 for an early metal's d and 0.7 for a metal's p."}, "notes": ["Our DFT code projects the states on free atoms' orbitals, made orthogonal by Löwdin's method, and our own script averages over energy, so counts and shares are approximate.", "A shell's centre is the mean energy of the middle 80% of its filled states, over all its element's atoms, and its marks are the means around their 10% and 90% points. Its count includes its share of the bonds, so a formally empty shell has one too.", "Energies are from the valence-band top, and states are counted down to −12 eV, or −17 for Se 4p. A shell may have gaps between its marks, so its centre is a mean and needn't be a level. Weight in a distant band can pull a mark far out, and the centre too.", "The shares of the highest filled and the lowest empty state are means over any states that are degenerate with them. Those within 0.3 eV can differ, since a flatter band nearby can outweigh that state.", "The rest of the states lies in shells that aren't named, such as most elements' outer s, or in no orbital, as between the atoms. Most metals' empty p shells aren't projected on, so their neighbours' counts and shares take in part of that weight.", "These states are calculated without spin–orbit coupling, which would split Se 4p.", "The remaining notes are on the crystal's structure and ground state.", "Without a U, the gap in r²SCAN+rVV10 of a compound with moments on an open d shell can be several times too narrow.", "r²SCAN+rVV10 can choose the wrong magnetic order, or give one to a crystal that really has none."], "caution": "The crystal's structure or ground state is in some doubt; see the notes after the results.", "structure": {"origin_choice": 2, "cell": {"a": 4.218, "c": 5.204}, "sites": [["Mn", "2a", 0.75, 0.25, 0], ["Se", "2c", 0.25, 0.25, 0.2668]], "relaxed_in": "r²SCAN+rVV10", "starting_structure": "a calculated one from the Materials Project"}, "values": {"filled_shells": {"Mn 3d": {"electrons_per_atom": 5.4, "centre_eV": -2.74, "lower_mark_eV": -4.1, "upper_mark_eV": -0.9}, "Se 4p": {"electrons_per_atom": 4.9, "centre_eV": -2.81, "lower_mark_eV": -4.6, "upper_mark_eV": -0.7}}, "shares_within_0.3_eV_of_the_valence_band_top_percent": {"Se 4p": 58, "Mn 3d": 40, "the rest": 2}, "shares_within_0.3_eV_of_the_conduction_band_bottom_percent": {"Mn 3d": 78, "Se 4p": 2, "the rest": 19}, "shares_of_the_highest_filled_state_percent": {"Se 4p": 64, "Mn 3d": 33, "the rest": 2}, "shares_of_the_lowest_empty_state_percent": {"Mn 3d": 73, "the rest": 27}}, "ground_state": {"method": "r²SCAN+rVV10", "program": "our DFT code", "energy_above_hull_meV_per_atom": 53, "magnetic_order": "antiferromagnetic"}, "notes_on_the_results": {"notes": ["The remaining notes are on the crystal's structure and ground state.", "The crystal's relaxation moved far from the starting structure.", "The crystal lies 53 meV per atom above another structure of this formula, one from the Materials Project in space group P6_3/mmc."]}, "run_times": {"this_property": ["Our DFT code, r²SCAN+rVV10 single point with density of states (4 atoms, 180 k-points, 1,859-point k-mesh for the density of states, spin-polarised): 15 s on 16 vCPUs (AMD EPYC)."]}}